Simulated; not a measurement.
{"formula": "CaCuRhO4", "space_group": "Imma", "property": "surface energy and work function", "of": {"face": "(1 0 1)", "terminations": ["Cu, with Ca at 0.88 Å beneath it as cut", "Ca, with O at 0.41 Å beneath it as cut"]}, "method": {"name": "r²SCAN on a slab", "program": "dft", "known_error": "In our r²SCAN tests on four faces of Fe and Ni, work functions were 0.25 to 1.0 eV too low, and Fe's mean surface energy matched measurement; other magnets' are untested."}, "notes": ["The slab was started in the crystal's magnetic order, and no other was tried at the face.", "The surface stress is rough: in our test on one face of a metal, it went from 0.8 to 1.9 N/m with the mesh and the thickness.", "The moments are sizes, for each element's outermost atoms, however deep those lie. Each is within a sphere whose radius is about 0.4 of its atom's shortest bond, so a change in that bond at the face changes the value by that alone.", "The slab's two sides differ, so its energy and stress are their means, and any pair of numbers is in the order of the terminations.", "The slab is bare and stoichiometric. A learned potential (PET-OMat) chose its cut and starting positions, from which r²SCAN relaxed it, with its middle held. A reconstruction may have been missed, and no other thickness was tried.", "The remaining notes are on the crystal's structure and ground state.", "r²SCAN binds monovalent Cu in oxides too weakly against divalent Cu and the metal, by about 0.1 eV for each Cu atom in our test against measurement. So it makes Cu₂O unstable against CuO and Cu, though the real one is stable.", "Without a U, r²SCAN can turn an insulating oxide or halide with moments into a metal.", "r²SCAN can give a metal moments that are too large, or that the real one lacks, and can choose the wrong order."], "caution": "Some of these results are doubtful; see the notes after them.", "structure": {"cell": {"a": 6.063, "b": 6.454, "c": 8.726}, "sites": [["Ca", "4e", 0, 0.25, 0.6777], ["Cu", "4c", 0.25, 0.25, 0.25], ["Rh", "4a", 0, 0, 0], ["O", "8h", 0, 0.0664, 0.2223], ["O", "8i", 0.1989, 0.25, 0.9598]], "relaxed_in": "r²SCAN", "starting_structure": "a calculated one from the Alexandria database", "slab": {"atoms": 42, "thickness_A": 14.9, "surface_cell": {"a": 6.22, "b": 6.22, "gamma": 117.5}}}, "values": {"mean_surface_energy_J_per_m2": 1.04, "work_function_eV": [2.8, 3.41], "mean_tensile_surface_stress_averaged_over_directions_N_per_m": 0.7, "outer_atoms_move_out_from_slab_middle_A": [{"Cu": -0.53}, {"Ca": 0.07}], "moment_within_spheres_of_topmost_atoms_μB": [{"Cu": 0.22}, {"Cu": 0.08}], "their_moment_within_spheres_in_the_crystal_μB": [{"Cu": 0.37}, {"Cu": 0.37}]}, "ground_state": {"method": "r²SCAN", "program": "dft", "energy_above_hull_meV_per_atom": 106, "magnetic_order": "ferrimagnetic"}, "notes_on_the_results": {"notes": ["Relaxing forms new Cu–O bonds of 1.89 Å in place of severed ones.", "The final run, on a finer mesh than the relaxation's, leaves forces of up to 0.09 eV/Å, so the moves are rough.", "The cut breaks 5.8 Ca–O (2.18 Å) and 5.8 Cu–O (1.94 Å) bonds per nm², besides 2.9 Cu–O (2.55 Å) contacts, for the two new faces together.", "Another cut of this face gives 1.03 J/m².", "The remaining notes are on the crystal's structure and ground state.", "The ground state leaves out spin–orbit coupling, which is strong on Rh, and can change or remove the moments, and with them the order and any gap."]}, "run_times": {"this_property": ["The learned potential PET-OMat, first guess at the structure, which DFT may not use (14 atoms): 9 s on 4 vCPUs (AMD EPYC).", "The learned potential PET-OMat, screening and relaxations of candidate slabs, 3 runs (at most 96 atoms): from 2.0 min (1 face) to 7.1 min (12 faces) on 16 vCPUs (AMD EPYC), summing to 11 min.", "r²SCAN relaxation in a fixed cell, 6 runs (spin-polarised, cell with vacuum): from 2.4 min (28 atoms, 36 k-points, 6 steps) to 11 min (56 atoms, 24 k-points, 8 steps) on 16 vCPUs (Intel Xeon), summing to 46 min.", "r²SCAN single point, 12 runs (spin-polarised): from 80 s (14 atoms, 1,134 k-points) to 17 min (56 atoms, 54 k-points, cell with vacuum) on 16 vCPUs (Intel Xeon), summing to 77 min.", "Together these used 36 vCPU-hours.", "These runs were for 6 cuts of its faces together."]}}